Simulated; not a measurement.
{"formula": "Sc5MgGa4", "space_group": "P4/mmm", "property": "orbital make-up of the electronic states", "method": {"name": "r²SCAN, with Löwdin's projections of the states", "program": "our DFT code", "known_error": "In our tests on 61 crystals, our DFT code and VASP agreed within 0.05 eV on a centre and 1 point on a share nine times in ten, but another choice of orbitals often changes a share by 10 to 60% of itself, and typically moves a centre by 0.1 eV, or by 0.3 for an early metal's d and 0.7 for a metal's p."}, "notes": ["Our DFT code projects the states on free atoms' orbitals, made orthogonal by Löwdin's method, and our own script averages over energy, so counts and shares are approximate.", "A shell's centre is the mean energy of the middle 80% of its filled states, over all its element's atoms, and its marks are the means around their 10% and 90% points. Its count includes its share of the bonds, so a formally empty shell has one too.", "Energies are from the Fermi level, and states are counted down to −17 eV. A shell may have gaps between its marks, so its centre is a mean and needn't be a level. Weight in a distant band can pull a mark far out, and the centre too.", "Densities of states are of both spins, and are converged to about 5%, except beside narrow peaks and in dips. Those at the Fermi level are averaged over about 0.1 eV, so beside a steep edge they take in its tail.", "The rest of the states lies in shells that aren't named, such as most elements' outer s, or in no orbital, as between the atoms. Most metals' empty p shells aren't projected on, so their neighbours' counts and shares take in part of that weight.", "The d shell of Sc is wide enough to take in part of the neighbours' states, so its weight in the filled states and at the Fermi level can be too high."], "values": {"filled_shells": {"Sc 3d": {"electrons_per_atom": 2.0, "centre_eV": -1.71, "lower_mark_eV": -5.2, "upper_mark_eV": -0.3}, "Ga 4s": {"electrons_per_atom": 1.2, "centre_eV": -6.72, "lower_mark_eV": -8.4, "upper_mark_eV": -3.6}, "Ga 4p": {"electrons_per_atom": 2.4, "centre_eV": -2.62, "lower_mark_eV": -6.1, "upper_mark_eV": -0.9}}, "states_at_the_fermi_level_per_eV_per_atom": 0.51, "mean_states_per_eV_per_atom_in_ranges_from_the_fermi_level": {"−1.5 to 0 eV": 0.55, "−0.3 to 0 eV": 0.53, "0 to 0.3 eV": 0.5, "0 to 1.5 eV": 1.06}, "shares_at_the_fermi_level_percent": {"Sc 3d": 76, "Ga 4p": 11, "Ga 4s": 2, "the rest": 11}, "states_at_the_fermi_level_per_eV_per_atom_of_its_element": {"Sc 3d": 0.77, "Ga 4s": 0.026, "Ga 4p": 0.14}}, "structure": {"cell": {"a": 3.392, "c": 16.895}, "sites": [["Sc", "1a", 0, 0, 0], ["Sc", "2g", 0, 0, 0.1936], ["Sc", "2g", 0, 0, 0.3872], ["Mg", "1d", 0.5, 0.5, 0.5], ["Ga", "2h", 0.5, 0.5, 0.097], ["Ga", "2h", 0.5, 0.5, 0.2935]], "relaxed_in": "r²SCAN", "starting_structure": "a calculated one from the Alexandria database"}, "ground_state": {"method": "r²SCAN", "program": "our DFT code", "energy_above_hull_meV_per_atom": 83, "magnetic_order": "none"}, "notes_on_the_results": {"notes": ["Within 1.5 eV of the Fermi level the density of states, per eV and atom and averaged over about 0.1 eV, is highest (1.49) at +0.80 eV. Within 1.5 eV of the Fermi level it is lowest (0.46) at −0.85 eV."]}, "run_times": {"this_property": ["Our DFT code, r²SCAN single point with density of states (10 atoms, 363 k-points, 1,444-point k-mesh for the density of states): 16 s on 16 vCPUs (AMD EPYC)."]}}